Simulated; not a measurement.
{"material": "amorphous Zn₇₄W₂₀In₆ oxide", "nominal_atomic_percent": {"In": 2.47, "O": 58.85, "W": 8.23, "Zn": 30.45}, "how_its_cells_were_made": "The learned potential PET-MAD-S 1.6 cooled 6 melts of about 98 atoms (starting temperature 2300 to 4400 K) at 51 to 96 K/ps, with its pressure corrected to DFT's, to 45% of their starting temperature, and then to 300 K in a few ps. VASP, in r²SCAN+rVV10 without spin, then relaxed each glass's atoms and volume at 0 K. Springs kept the hot anions from pairing. So fast a quench leaves more disorder than a real glass has, and the composition may really crystallise or unmix.", "cells": 6, "density": {"method": "The volume that VASP's r²SCAN+rVV10 gave after the learned potential's quench.", "known_error": "It was 4% from the measured density (root mean square) in 45 oxide glasses and dense films.", "g_per_cm3": 5.93}, "thermal_conductivity": {"method": "Calculated by the harmonic theory of Allen and Feldman, in r²SCAN+rVV10 without spin, by our plane-wave PAW DFT code. That relaxed each cell's atoms again at its volume, to 0.003 eV/Å, and found its force constants by perturbation theory, at 500 eV and Γ. They were interpolated to 4×4×4 wavevectors, with the long-ranged forces of the Born charges. A mode's diffusivity sums its couplings to the others by the heat flux, and we gave that sum's delta function a Gaussian's standard deviation of 0.89 to 1 meV, which is four spacings of the lower half of the modes. The modes have Bose–Einstein statistics, and the structure is frozen at every temperature. Anharmonicity, the long free paths of sound waves, any electrons' heat and a film's interfaces are left out.", "known_error": "It usually reads low, and it failed its check on films. For about 55 bulk oxide glasses at room temperature, it gave a median 0.8 of the measured value, and 0.65 to 1.1 for eight in ten. About a quarter of those were measured as diffusivities, which we multiplied by our own heat capacities. For 19 oxide and nitride films the median was 0.8 too, but that range was 0.5 to 1.6, and it predicted the changes between one laboratory's films no better than assuming none. In–Zn and In–Ga–Zn oxides read 0.45 to 0.75, and no oxide of Hf or Zr could be checked. Other temperatures are nearly unchecked, and the cold values can be much lower still, as Si₃N₄'s was at 100 K.", "numerical_tests": "In tests on three to fourteen oxide cells each, other k-points, a higher cutoff or HSE06 moved the value at 300 K by under 2%. Twice the atoms moved Al₂O₃'s by 2%, and SiO₂'s by −1 ± 8%. VASP's force constants, with our own sum, agreed within 3% in two cells.", "cautions": ["Some of these results are doubtful; see the notes after them."], "at_300_k_w_per_m_k": 0.595, "its_standard_error_over_the_cells": 0.02, "by_cell_at_300_k_w_per_m_k": {"1": 0.583, "2": 0.543, "3": 0.622, "4": 0.657, "5": 0.542, "6": 0.62}, "thermal_diffusivity_at_300_k_mm2_per_s": 0.244, "by_temperature_w_per_m_k": {"100 K": 0.378, "150 K": 0.47, "200 K": 0.528, "250 K": 0.567, "300 K": 0.595, "400 K": 0.629, "500 K": 0.648, "600 K": 0.66}, "notes_on_the_results": {"cautions": ["In cell 6, some interpolated modes away from Γ are imaginary, and are left out."]}}, "minimum_thermal_conductivity": {"method": "Cahill and Pohl's formula, for comparison, with the speeds of sound from Voigt's averages of VASP's r²SCAN+rVV10 elastic constants. For those a learned potential proposed how the ions follow a strain.", "known_error": "For about 75 oxides and nitrides, the value at 300 K was a median 1.0 times the measured one, and 0.7 to 1.6 for eight in ten. Such cells' Young's moduli average about a fifth under the measured ones, so the speeds are probably a tenth low.", "longitudinal_and_transverse_speeds_km_per_s": [4.01, 2.03], "at_300_k_w_per_m_k": 0.75, "at_high_temperature_w_per_m_k": 0.8}, "thermodynamics": {"method": "Our harmonic sums over the same r²SCAN+rVV10 modes of our DFT code, at constant volume.", "known_error": "They weren't checked against measurements. They leave out anharmonicity, expansion, the glass transition and the configurational entropy.", "heat_capacity_j_per_g_k": {"100 K": 0.205, "150 K": 0.281, "200 K": 0.338, "250 K": 0.38, "300 K": 0.41, "400 K": 0.451, "500 K": 0.474, "600 K": 0.489}, "vibrational_entropy_at_300_k_j_per_k_and_mole_of_atoms": 23.7, "zero_point_energy_mev_per_atom": 63.1}, "vibrations": {"method": "Our sums over the same harmonic r²SCAN+rVV10 modes and Allen–Feldman diffusivities of our DFT code, with the cells pooled. A participation ratio is 1 where all atoms share a mode's energy equally.", "known_error": "They weren't checked against measurements. In four cells of various glasses, VASP's wavenumbers agreed within about 5 cm⁻¹ (root mean square). So small a cell describes the lowest band poorly, and overstates a localised mode's participation ratio.", "columns": ["per cent of the modes", "their mean diffusivity in mm²/s", "per cent of the conductivity at 300 K", "their mean participation ratio at Γ", "per cent of the infrared intensity at Γ, by the Born charges of every cell"], "by_wavenumber_per_cm": {"0 to 50": [3.7, 0.545, 10.6, 0.24, 0.4], "50 to 100": [11.6, 0.359, 21.7, 0.3, 1.1], "100 to 150": [12.6, 0.308, 19.8, 0.36, 2.4], "150 to 200": [10.0, 0.268, 13.3, 0.38, 3.7], "200 to 250": [7.9, 0.229, 8.6, 0.38, 3.3], "250 to 300": [7.2, 0.182, 6.0, 0.32, 5.4], "300 to 350": [6.6, 0.166, 4.7, 0.28, 7.9], "350 to 400": [6.0, 0.15, 3.6, 0.24, 7.6], "400 to 450": [5.3, 0.132, 2.6, 0.17, 8.0], "450 to 500": [4.3, 0.144, 2.1, 0.15, 7.2], "500 to 550": [4.3, 0.136, 1.8, 0.13, 7.7], "550 to 600": [4.2, 0.124, 1.5, 0.11, 6.2], "600 to 650": [3.7, 0.097, 0.9, 0.08, 5.3], "650 to 700": [2.7, 0.11, 0.7, 0.08, 6.3], "700 to 750": [1.8, 0.125, 0.5, 0.09, 4.4], "750 to 800": [1.7, 0.139, 0.4, 0.08, 8.2], "800 to 850": [2.2, 0.174, 0.6, 0.1, 6.7], "850 to 900": [1.7, 0.116, 0.3, 0.07, 4.7], "900 to 950": [1.8, 0.062, 0.1, 0.06, 2.8], "950 to 1000": [0.9, 0.008, 0.0, 0.03, 0.8]}}, "dielectric_response": {"method": "Perturbation theory in r²SCAN+rVV10 by our DFT code, on a shifted 2×2×2 mesh, with the ions' part from the harmonic modes at Γ. One soft mode can dominate that part in a cell, so these are medians over every cell.", "known_error": "These weren't themselves checked against measurements. In 356 oxide cells both constants were a median 2% above those of a method in VASP, whose static constant erred by about 25% against measured oxides. That one was 1.6 to 1.8 times too high for five of nine films with much La or Zr, and only 0.4 to 0.6 of the four highest measured constants, those of Nb₂O₅, SrTa₂O₆, LaLuO₃ and a bismuth borate.", "electronic_dielectric_constant": 3.92, "static_dielectric_constant": 13.5, "mean_born_charges_e": {"In": 3.31, "O": -1.96, "W": 5.02, "Zn": 2.18}}, "run_times": ["r²SCAN+rVV10 relaxation, perturbation theory with a field and Allen–Feldman sums in our DFT code, 6 runs (95 to 103 atoms): 566 to 656 s each on 16 vCPUs (AMD EPYC)."]}